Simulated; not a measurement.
{"material": "amorphous SiO₂/largely crystalline HfO₂ with an oxide layer of 50% Ca and 50% Mg", "family": "dipole layers between amorphous silica and largely crystalline hafnia", "design": {"dopant": "Mg", "codopant": "Ca", "share": 50}, "added_cations_1e14_per_cm2": {"Ca": 3.63, "Mg": 3.63}, "method": "Learned potentials made this structure. NEP89 quenched the two films, and PET-MAD relaxed them, and then, with every mass set to 25 u, melted the middle of the stack at 5000 K, held it at 3200 K for 4.5 ps, cooled it to 1400 K in 9 ps and then to 100 K, and relaxed it. r²SCAN at 500 eV (PAW, Γ point, dipole correction) then relaxed it for up to 12 steps, towards 0.12 eV/Å. Atoms tagged 0 stayed where the potentials put them, and those tagged 2 moved as one body. The undoped stacks' and crystalline oxides' values were calculated beforehand in the DFT code, with the same PAW files. A threshold shift is the vacuum step of a blank, which is the same stack with a layer of HfO₂, less this stack's.", "check_against_measurements": "This method missed its check: for six elements, differences between mean shifts were 0.32 V off, where 0.25 was allowed and predicting no change gives 0.44. That supports a large change's direction, and not its size. The other quantities are unchecked. No measured shift was compared for Ca.", "limits": "There is no silicon channel, gate metal or fixed charge, and the layer was put at the interface by hand. The potentials have no explicit long-range electrostatics. PET-MAD's energies favour large dipoles more than r²SCAN's do, so it probably exaggerates differences between layers. The slab's free faces can set its gap. The melt's height is fixed by an assumed volume for each oxide, which the added thickness mostly repeats.", "note": "This is one small glass. Its step scatters from glass to glass by 0.6 to 1.2 V, depending on the layer, so only the mean of many is a prediction. A state's shares are as the DFT code divides it among the atoms, and another division would give other shares.", "zero_of_the_shifts": "The blank only adds HfO₂ to HfO₂, which should shift nothing, yet its vacuum step lies 0.26 ± 0.05 V from that of the stack with no layer, for an unknown cause. So the zero of these shifts is unsure by about that much, and those from the blank were mostly more negative than the measured ones.", "threshold_shift_of_all_cells_V": {"mean": -0.598, "standard_error": 0.076, "cells": 128, "mean_from_the_stack_with_no_layer": -0.333}, "r2SCAN": {"vacuum_step_hafnia_less_silica_eV": -2.444, "slab_gap_eV": 3.255, "highest_filled_state_shares": {"O": 0.95, "Si": 0.04, "Hf": 0.0, "Ca": 0.0, "Mg": 0.01}, "lowest_empty_state_shares": {"O": 0.39, "Si": 0.0, "Hf": 0.61, "Ca": 0.0, "Mg": 0.0}, "threshold_shift_V": 0.818, "largest_force_left_eV_per_angstrom": 0.116, "dopants": {"Ca": {"effective_coordination_number": 5.11, "oxygen_bond_angstrom": 2.321, "share_of_its_oxygens_on_Si": 0.4, "share_of_its_oxygens_on_Hf": 0.65}, "Mg": {"effective_coordination_number": 4.24, "oxygen_bond_angstrom": 1.992, "share_of_its_oxygens_on_Si": 0.47, "share_of_its_oxygens_on_Hf": 0.59}}, "Si_O_Si_bridges": 43, "oxygens_on_one_Si": 10, "O_O_bonds": 0}, "structure_from_the_learned_potentials": {"cell_angstrom": [10.5, 10.5, 29.0], "elements": "O Si O O O O O O O O O O O Si Si Si O O Si Si O O O O Si Si O Si Si O Si O Si O O O O Si O Si Si O O O Si O O O O O Si O O O O O O O Si O Si O Si O O Si Si Si Si O O O O Hf O O O Hf O O O Hf O O Hf O O Hf Hf O O Hf O O O O Hf O O O O Hf Hf O Hf O Hf Hf O Hf O O O Hf O O Hf O O Hf O O O Hf Hf O Hf O O O O Hf Hf O O Hf O O O O O Hf O O O O Ca Mg O O O Mg O Ca Mg Ca Mg O O Ca", "tags": "1001100011101111001100100000111001101100011111010110100111100001110011001211212221112211222111111221212222212112122211212211211122122112211122211111111111111111", "positions_angstrom": [[6.814, 0.819, 12.31], [8.002, 7.991, 6.367], [7.133, 3.147, 7.738], [8.072, 6.388, 9.637], [1.419, 6.058, 11.044], [8.863, 3.274, 5.83], [6.727, 7.056, 5.98], [1.797, 2.548, 8.817], [6.544, 7.163, 15.35], [3.837, 6.138, 15.514], [4.924, 5.393, 13.278], [3.029, 1.208, 6.903], [8.558, 7.654, 14.064], [5.725, 10.102, 12.446], [9.95, 2.923, 12.208], [3.69, 6.282, 13.896], [7.755, 9.486, 5.705], [6.931, 1.698, 5.481], [5.125, 4.764, 11.793], [10.118, 8.005, 14.209], [6.109, 5.636, 8.113], [7.339, 0.576, 7.841], [0.052, 2.596, 10.778], [2.779, 5.827, 8.719], [5.842, 5.8, 6.526], [6.678, 1.872, 8.608], [9.803, 2.257, 8.286], [6.895, 0.259, 6.283], [4.505, 8.808, 9.78], [2.23, 5.424, 13.624], [0.998, 5.71, 12.564], [10.271, 7.116, 8.498], [10.006, 3.238, 6.967], [10.379, 1.663, 13.221], [5.641, 3.228, 12.013], [5.298, 10.439, 6.285], [6.22, 5.44, 10.855], [6.959, 2.307, 11.692], [10.113, 4.796, 7.413], [2.876, 5.554, 7.119], [8.895, 7.682, 9.156], [7.123, 2.107, 10.112], [8.326, 2.978, 12.277], [1.454, 9.994, 12.184], [7.112, 8.365, 14.459], [1.907, 0.513, 14.447], [8.03, 8.326, 7.952], [3.746, 5.128, 11.012], [1.516, 6.285, 6.534], [4.951, 9.763, 11.032], [0.722, 0.266, 13.37], [4.183, 9.732, 8.451], [4.671, 0.122, 13.529], [0.881, 2.665, 6.318], [4.234, 6.1, 6.395], [9.307, 8.603, 10.369], [0.325, 7.105, 13.069], [3.208, 7.861, 10.243], [2.83, 6.242, 10.249], [3.01, 3.944, 6.925], [10.464, 6.344, 7.074], [6.355, 4.455, 5.711], [4.367, 0.51, 7.488], [0.023, 4.392, 12.723], [0.652, 0.291, 9.487], [6.486, 6.309, 9.524], [2.219, 2.569, 7.237], [7.271, 3.165, 6.125], [0.442, 1.826, 9.371], [5.689, 7.729, 9.559], [9.401, 7.14, 6.068], [5.075, 1.674, 8.391], [7.329, 4.766, 19.321], [9.095, 10.123, 23.091], [0.263, 9.942, 19.435], [3.709, 9.414, 16.031], [5.595, 8.66, 21.698], [9.166, 5.794, 19.367], [2.095, 0.883, 21.511], [2.096, 3.408, 21.699], [7.346, 0.917, 23.467], [7.231, 8.501, 18.358], [0.304, 7.296, 19.747], [0.389, 4.762, 19.702], [7.344, 7.541, 21.987], [3.844, 6.168, 23.459], [2.005, 7.283, 17.744], [3.615, 3.188, 18.014], [2.096, 10.125, 23.092], [3.846, 8.976, 23.519], [9.093, 0.877, 21.508], [5.818, 0.805, 19.332], [9.083, 1.948, 17.709], [3.789, 1.951, 16.4], [0.654, 9.984, 16.686], [7.362, 9.997, 19.759], [7.473, 3.404, 17.749], [3.846, 0.917, 23.462], [2.096, 8.658, 21.7], [8.833, 9.685, 17.809], [5.596, 6.134, 21.506], [2.042, 5.874, 19.394], [3.845, 2.292, 21.992], [9.095, 3.403, 21.703], [5.595, 4.877, 23.088], [7.342, 3.727, 23.517], [3.844, 7.544, 21.989], [2.412, 0.411, 16.413], [7.344, 8.975, 23.514], [3.896, 8.299, 17.747], [3.889, 1.816, 19.632], [0.346, 3.724, 23.517], [7.294, 7.256, 19.89], [5.596, 10.126, 23.091], [9.097, 8.654, 21.7], [0.342, 6.165, 23.468], [9.046, 0.699, 19.355], [3.836, 7.307, 19.74], [9.099, 6.127, 21.507], [1.832, 0.703, 19.504], [2.09, 6.132, 21.509], [3.846, 3.727, 23.517], [2.836, 9.91, 18.392], [0.13, 8.485, 17.941], [0.345, 7.538, 21.993], [3.714, 4.685, 19.687], [5.47, 5.724, 19.411], [5.609, 7.016, 17.812], [0.346, 8.974, 23.519], [7.345, 6.168, 23.459], [7.396, 2.058, 19.862], [2.095, 4.876, 23.091], [7.344, 2.29, 21.993], [2.078, 4.468, 17.696], [6.259, 1.691, 17.598], [0.346, 2.289, 21.991], [5.595, 3.41, 21.697], [10.189, 9.646, 14.05], [7.304, 9.722, 15.344], [0.222, 1.984, 19.914], [5.598, 0.884, 21.51], [9.095, 4.875, 23.091], [0.343, 0.915, 23.463], [1.745, 1.865, 17.868], [0.077, 7.431, 15.662], [5.478, 9.605, 18.158], [1.711, 5.831, 15.986], [0.536, 9.307, 10.56], [5.282, 4.319, 17.769], [9.336, 4.574, 17.661], [3.457, 7.717, 13.315], [0.263, 3.28, 18.315], [7.182, 4.31, 16.038], [5.471, 0.559, 15.664], [5.625, 5.605, 16.138], [8.579, 5.991, 15.879], [3.091, 9.559, 13.405], [6.449, 8.757, 13.02], [8.925, 7.212, 17.849], [9.168, 0.38, 15.951]]}, "structure_after_r2SCAN": {"cell_angstrom": [10.5, 10.5, 29.0], "elements": "O Si O O O O O O O O O O O Si Si Si O O Si Si O O O O Si Si O Si Si O Si O Si O O O O Si O Si Si O O O Si O O O O O Si O O O O O O O Si O Si O Si O O Si Si Si Si O O O O Hf O O O Hf O O O Hf O O Hf O O Hf Hf O O Hf O O O O Hf O O O O Hf Hf O Hf O Hf Hf O Hf O O O Hf O O Hf O O Hf O O O Hf Hf O Hf O O O O Hf Hf O O Hf O O O O O Hf O O O O Ca Mg O O O Mg O Ca Mg Ca Mg O O Ca", "tags": "1001100011101111001100100000111001101100011111010110100111100001110011001211212221112211222111111221212222212112122211212211211122122112211122211111111111111111", "positions_angstrom": [[6.55, 0.856, 12.375], [8.002, 7.991, 6.367], [7.133, 3.147, 7.738], [8.015, 6.429, 9.674], [1.26, 6.121, 10.988], [8.863, 3.274, 5.83], [6.727, 7.056, 5.98], [1.797, 2.548, 8.817], [6.163, 7.093, 15.289], [3.421, 6.154, 15.465], [4.704, 5.401, 13.298], [3.029, 1.208, 6.903], [8.185, 7.598, 13.985], [5.454, 10.134, 12.445], [9.759, 2.881, 12.124], [3.398, 6.258, 13.832], [7.755, 9.486, 5.705], [6.931, 1.698, 5.481], [4.975, 4.812, 11.794], [9.744, 7.952, 14.125], [6.109, 5.636, 8.113], [7.339, 0.576, 7.841], [-0.043, 2.519, 10.752], [2.779, 5.827, 8.719], [5.842, 5.8, 6.526], [6.678, 1.872, 8.608], [9.803, 2.257, 8.286], [6.895, 0.259, 6.283], [4.422, 8.813, 9.772], [1.979, 5.376, 13.53], [0.764, 5.692, 12.466], [10.271, 7.116, 8.498], [10.006, 3.238, 6.967], [10.091, 1.616, 13.155], [5.474, 3.267, 11.973], [5.298, 10.439, 6.285], [6.087, 5.492, 10.873], [6.769, 2.31, 11.692], [10.113, 4.796, 7.413], [2.876, 5.554, 7.119], [8.895, 7.682, 9.156], [7.035, 2.068, 10.136], [8.14, 2.995, 12.249], [1.218, 9.925, 12.191], [6.744, 8.3, 14.406], [1.523, 0.487, 14.432], [8.03, 8.326, 7.952], [3.586, 5.17, 11.043], [1.516, 6.285, 6.534], [4.782, 9.82, 10.998], [0.395, 0.204, 13.306], [4.183, 9.732, 8.451], [4.36, 0.091, 13.52], [0.881, 2.665, 6.318], [4.234, 6.1, 6.395], [9.301, 8.6, 10.369], [0.018, 7.013, 13.061], [3.091, 7.895, 10.21], [2.709, 6.277, 10.236], [3.01, 3.944, 6.925], [10.464, 6.344, 7.074], [6.355, 4.455, 5.711], [4.367, 0.51, 7.488], [-0.176, 4.357, 12.608], [0.705, 0.268, 9.431], [6.43, 6.335, 9.533], [2.219, 2.569, 7.237], [7.271, 3.165, 6.125], [0.444, 1.798, 9.347], [5.609, 7.74, 9.571], [9.401, 7.14, 6.068], [5.075, 1.674, 8.391], [6.756, 4.736, 19.258], [8.497, 10.084, 22.998], [-0.293, 9.908, 19.346], [3.163, 9.322, 15.934], [4.997, 8.62, 21.605], [8.586, 5.764, 19.277], [1.497, 0.843, 21.418], [1.498, 3.368, 21.607], [6.748, 0.877, 23.374], [6.685, 8.462, 18.24], [-0.276, 7.263, 19.65], [-0.184, 4.727, 19.627], [6.746, 7.502, 21.895], [3.246, 6.128, 23.366], [1.466, 7.234, 17.66], [3.04, 3.158, 17.947], [1.498, 10.085, 23.0], [3.248, 8.936, 23.426], [8.495, 0.838, 21.415], [5.25, 0.757, 19.232], [8.539, 1.902, 17.621], [3.312, 1.856, 16.41], [0.141, 9.962, 16.63], [6.787, 9.956, 19.644], [6.921, 3.361, 17.694], [3.248, 0.878, 23.37], [1.498, 8.618, 21.607], [8.306, 9.643, 17.734], [4.998, 6.094, 21.413], [1.459, 5.829, 19.297], [3.247, 2.253, 21.899], [8.497, 3.363, 21.61], [4.997, 4.837, 22.995], [6.744, 3.688, 23.425], [3.246, 7.504, 21.896], [1.92, 0.355, 16.381], [6.746, 8.936, 23.422], [3.349, 8.234, 17.662], [3.32, 1.787, 19.558], [-0.252, 3.685, 23.425], [6.722, 7.231, 19.791], [4.998, 10.086, 22.998], [8.499, 8.615, 21.607], [-0.256, 6.126, 23.375], [8.482, 0.654, 19.259], [3.274, 7.258, 19.655], [8.501, 6.087, 21.414], [1.258, 0.664, 19.418], [1.492, 6.092, 21.416], [3.248, 3.687, 23.424], [2.306, 9.853, 18.346], [-0.418, 8.436, 17.844], [-0.253, 7.498, 21.9], [3.124, 4.641, 19.602], [4.896, 5.682, 19.326], [5.061, 6.968, 17.725], [-0.252, 8.934, 23.426], [6.747, 6.129, 23.366], [6.811, 2.021, 19.776], [1.497, 4.836, 22.998], [6.746, 2.25, 21.9], [1.504, 4.441, 17.583], [5.77, 1.615, 17.52], [-0.252, 2.25, 21.899], [4.997, 3.37, 21.604], [9.831, 9.59, 13.955], [6.881, 9.63, 15.335], [-0.358, 1.947, 19.824], [5.0, 0.844, 21.418], [8.497, 4.835, 22.998], [-0.255, 0.875, 23.37], [1.191, 1.834, 17.788], [-0.367, 7.409, 15.616], [4.924, 9.572, 18.024], [1.284, 5.817, 15.845], [0.545, 9.266, 10.47], [4.739, 4.253, 17.713], [8.762, 4.52, 17.612], [3.188, 7.68, 13.214], [-0.302, 3.243, 18.227], [6.665, 4.249, 15.975], [5.008, 0.435, 15.688], [5.17, 5.569, 16.084], [8.126, 5.89, 15.768], [2.786, 9.505, 13.472], [6.136, 8.745, 12.969], [8.368, 7.159, 17.737], [8.7, 0.346, 15.865]]}, "run_times": ["melt and quench of 2 cells with the learned potential PET-MAD, 64 runs (160 atoms): 2,110 to 10,808 s each on 4 vCPUs (AMD EPYC, Intel Xeon).", "r²SCAN relaxation, 128 runs (160 atoms): 82 to 822 s each on 16 vCPUs (AMD EPYC, Intel Xeon).", "HSE06 single point, 4 runs (160 atoms): 378 to 899 s each on 16 vCPUs (AMD EPYC, Intel Xeon)."]}